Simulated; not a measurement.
{"step": "Co(tmeda)* → Co* + tmeda*", "abbreviations": {"tmeda": "tetramethylethylenediamine, C6H16N2"}, "face": "CoSi₂(110)", "about": "Part of a network of reactions for the thermal atomic layer deposition of CoSi2 on itself. The slab was cut from the crystal at rev-vdW-DF2's lattice (a = 5.349 Å), and is 7.6 Å thick, with its lowest 60% of atoms held and Co and Si outermost. In rev-vdW-DF2 its surface energy is 16% above that of the lowest face that was tried, (111), at chemical potentials midway between those of the film's equilibria with its two neighbouring solids. In rev-vdW-DF2's tests of this slab with Cl, CO and an adatom, a finer k-mesh than the energies' moved an energy of adsorption by up to 0.03 eV (1.8%), a wider cell (where the site was the same) by 0.02 eV (1.3%), and more held layers by 0.03 eV (1.8%), where the percentages are of those energies' mean size.", "method": "Plane-wave PAW DFT in our DFT code. rev-vdW-DF2 made the structures and vibrations, from starts that learned potentials proposed, and r²SCAN+rVV10, optB88-vdW and RPBE are single points on those structures. optB88-vdW is close kin to rev-vdW-DF2, so their agreement shows little, and RPBE has no dispersion, so it binds large fragments too weakly. A star marks what is adsorbed. Each fragment is alone in its cell on a clean face, where a film that grows is crowded and rough. Energies are electronic, with no zero-point energy unless they say so. The slab is Co30Si60, with its lowest 54 atoms held, in a cell of 1.21 nm² by 27.5 Å, with a dipole correction. Its k-mesh is 2×2 shifted for structures and 3×3 shifted for energies, which are extrapolated from a Gaussian smearing of 0.2 eV. Each energy had a search for lower electronic states. rev-vdW-DF2's also tested for a magnet, and the other methods have spin only where it found one. Wavenumbers are with the slab held still, so by the reduced mass the stretch of a bond to one of its atoms is too low, by up to about half where that atom is much the lighter. Reactants and products are each at their lowest found, and apart, from runs that aren't among those timed here. Atoms count as bonded within 1.22 times the sum of their covalent radii plus 0.1 Å, and hollows of different stacking aren't told apart.", "search": "The learned potential PET-MAD began 32 scans, and refined the lowest, which it also tried at 24 other places. Another learned potential climbed from 32 copies of the lowest tops. DFT tried 2 of the lowest paths, and a lower one may exist. Moves between sites and conformers are taken to be faster than the step. One calculator jumped between all these structures, which is the likely cause of any warning on its trajectory's energy.", "known_errors": ["Against 15 barriers of small molecules on Ru, Rh, Ir and NiAl, derived from measurements (three are those of functionals that match molecular beams, one of them RPBE), the mean absolute error was 0.41 eV (46% of the mean size) in rev-vdW-DF2, 0.50 (55%) in r²SCAN+rVV10, 0.35 (39%) in optB88-vdW and 0.16 (18%) in RPBE. On average rev-vdW-DF2 put the 7 from the gas 0.56 eV (77%) too low, the 5 splittings on the surface 0.29 eV (31%) too low and the 3 recombinations 0.28 eV (22%) too high. In rev-vdW-DF2, 29 differences between them of over 0.2 eV (0.87 on average) were 58% off, and 86% had the right sign. So rev-vdW-DF2 missed our pass mark (0.2 eV and 25%, with differences under 50% off and 85% right in sign). RPBE met it. Trends between faces are barely tested. No measured case had a halogen, a precursor or a large ligand, or was on Mo or a silicide.", "In all 26 whole reactions that were checked against tabulated enthalpies (of metal halides, carbonyls and RuO₄), all four methods put the way from the gaseous precursor to the film too far uphill, by a mean 1.6 to 1.9 eV a molecule (47% to 57% of the mean size). Their spread doesn't show this error, and how it's shared among the steps is unknown.", "A random 162 steps were searched again on PET-MAD alone, about three times as hard and from another seed. In rev-vdW-DF2 its top was over 0.1 eV lower (about 14% of a typical barrier) in 24, and that much higher in 11. Only 10 of the lower ones were converged saddles that lead to the products, and those were at most 0.5 eV lower.", "As a test of the program alone, VASP made r²SCAN+rVV10 single points on the same structures for 1099 steps of smaller fragments without spin. Its barriers differed from our DFT code's by a mean 0.004 eV (0.6% of their mean size), and by at most 0.03."], "outcome": "The top is a saddle that was converged on DFT's forces, with a negative curvature along its mode. DFT relaxations from its two sides gave the structures before and after it. Those could stop at 0.05 eV/Å, so either may be a shelf and no true minimum. The saddle's mode hardly changes the reacting Co–N distance, so it's mainly another motion, such as a turn, a slide or an approach to the slab.", "reaction_energy_eV": {"rev-vdW-DF2": -0.55, "r²SCAN+rVV10": -0.5, "optB88-vdW": -0.59, "RPBE": -0.69, "range": "0.19 eV, 33% of their mean size (0.09 eV without RPBE)", "signs": "agree"}, "in_rev-vdW-DF2": {"apart": {"Co(tmeda)*": "Co to 4 Co and 6 Si", "Co*": "Co to 4 Co and 6 Si", "tmeda*": "N to 1 Co (×2)"}, "along_the_path": {"before": {"eV_against_the_top_on_the_structures_mesh": -0.48, "parting_Co1–N17_Å": 2.28, "bonded": "Co to 4 Co and 6 Si"}, "top": {"eV_against_the_top_on_the_structures_mesh": 0.0, "parting_Co1–N17_Å": 2.23, "bonded": "Co to 4 Co and 6 Si; N to 1 Co"}, "after": {"eV_against_the_top_on_the_structures_mesh": -0.45, "parting_Co1–N17_Å": 2.88, "bonded": "Co to 4 Co and 6 Si"}}, "at_the_top": {"bonds_to_the_slab_Å": {"Co1–Si(s)": [2.41, 2.41, 2.42, 2.44, 2.55, 2.55], "Co1–Co(s)": [2.66, 2.73, 2.74, 2.77], "N6–Co(s)": [2.29]}, "own_bonds_Å": {"C2–N6": 1.48, "N6–C7": 1.49, "N6–C11": 1.49, "C11–C14": 1.56, "Co1–N17": 2.23, "C14–N17": 1.5, "N17–C18": 1.49, "N17–C22": 1.49}, "bader_charge_e": 0.14, "bader_charges_e": {"Co1": 0.04, "C2": 0.29, "N6": -0.91, "C7": 0.27, "C11": 0.3, "C14": 0.29, "N17": -0.89, "C18": 0.27, "C22": 0.29}, "work_function_eV": {"clean": 5.09, "with_it": 3.51}, "d_band_centre_of_the_bonded_atoms_when_clean_eV": -1.32, "largest_move_of_a_slab_atom_Å": 0.23, "wavenumbers_cm-1": "118i 72 77 83 132 138 150 161 165 171 198 220 233 260 291 318 342 369 395 458 464 480 515 646 741 822 846 904 937 985 997 1021 1069 1073 1100 1119 1142 1149 1156 1191 1198 1315 1361 1374 1383 1384 1400 1406 1412 1415 1419 1425 1428 1430 1440 1442 1443 1449 1474 2858 2871 2881 2885 2896 2902 2939 2957 2974 2992 3006 3010 3020 3037 3078 3114", "structure_Å": "Co1 0.00 0.00 0.22; C2 -3.42 0.32 3.09; H3 -4.45 0.53 2.77; H4 -3.39 0.25 4.19; H5 -2.81 1.15 2.75; N6 -2.98 -0.97 2.49; C7 -4.11 -1.90 2.79; H8 -4.31 -1.89 3.88; H9 -3.85 -2.93 2.49; H10 -5.00 -1.59 2.25; C11 -1.82 -1.55 3.20; H12 -1.78 -2.59 2.85; H13 -2.10 -1.59 4.27; C14 -0.34 -1.06 3.16; H15 -0.04 -0.94 4.22; H16 0.24 -1.91 2.77; N17 0.23 0.12 2.44; C18 1.68 0.08 2.82; H19 2.12 -0.89 2.55; H20 2.22 0.87 2.28; H21 1.79 0.24 3.91; C22 -0.24 1.41 3.00; H23 -0.31 1.35 4.11; H24 0.47 2.20 2.73; H25 -1.21 1.70 2.58; Co(s) -0.68 1.69 -1.82; Co(s) 0.52 -1.73 -1.83; Si(s) 1.26 0.45 -1.95; Si(s) -1.43 -0.49 -1.83; Co(s) -2.61 -0.90 0.23; Co(s) 2.49 0.88 -0.08; Si(s) -2.03 1.33 -0.02; Si(s) -0.74 -2.29 0.01; Si(s) 0.69 2.29 -0.07; Si(s) 1.96 -1.37 -0.07"}}, "run_times": ["a search for a fragment's poses with the learned potential PET-MAD (115 atoms): 1,523 s on 16 vCPUs (AMD EPYC).", "a search for a step's saddles with the learned potential PET-MAD (115 atoms): 2,194 s on 16 vCPUs (AMD EPYC).", "rev-vdW-DF2 search for a saddle and its ends in our DFT code, with the learned potential PET-MAD choosing the steps, 2 runs (115 atoms): 215 to 6,604 s each on 16 vCPUs (AMD EPYC, Intel Xeon).", "rev-vdW-DF2 relaxation of a slab in our DFT code (90 atoms): 25 s on 16 vCPUs (AMD EPYC).", "rev-vdW-DF2 single point on a slab in our DFT code, with a search for lower electronic states, 3 runs (90 to 115 atoms): 54 to 509 s each on 16 vCPUs (AMD EPYC, Intel Xeon).", "r²SCAN+rVV10 single point on a slab in our DFT code, with a search for lower electronic states, 2 runs (90 to 115 atoms): 262 to 534 s each on 16 vCPUs (Intel Xeon).", "optB88-vdW single point on a slab in our DFT code, with a search for lower electronic states, 2 runs (90 to 115 atoms): 86 to 114 s each on 16 vCPUs (AMD EPYC, Intel Xeon).", "RPBE single point on a slab in our DFT code, with a search for lower electronic states, 2 runs (90 to 115 atoms): 63 to 65 s each on 16 vCPUs (AMD EPYC).", "searches for saddles and their ends with a learned potential, and not DFT (115 atoms): 30 s on one shared H100.", "rev-vdW-DF2 force constants of an adsorbate by finite differences in our DFT code, 5 runs (115 atoms): 439 to 769 s each on 16 vCPUs (AMD EPYC)."]}